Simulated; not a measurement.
{"formula": "Sr2TaO4", "space_group": "I4/mmm", "property": "magnetic moments under pressure", "method": {"name": "r²SCAN, from cells of slightly less and more volume with the shape and atoms relaxed, at 0 K", "program": "dft", "known_error": "In our tests of r²SCAN on three strongly magnetic metals, the net moment's fall with pressure was within 12% of the measured one in two of them, but three times too small in YFe₂, and in 29 crystals whose d ln m/d ln V was 1 or more, another meta-GGA found no magnetic order in half, and typically differed by a factor of two in the rest."}, "notes": ["The values leave out spin–orbit coupling.", "The remaining notes are on the crystal's structure and ground state.", "Without a U, r²SCAN can turn an insulating oxide or halide with moments into a metal.", "r²SCAN can give a metal moments that are too large, or that the real one lacks, and can choose the wrong order."], "structure": {"cell": {"a": 4.005, "c": 12.707}, "sites": [["Sr", "4e", 0, 0, 0.3531], ["Ta", "2a", 0, 0, 0], ["O", "4c", 0, 0.5, 0], ["O", "4e", 0, 0, 0.1627]], "relaxed_in": "r²SCAN", "starting_structure": "a calculated one from the Alexandria database"}, "values": {"log_moment_slope_with_log_volume": 0.93, "hydrostatic_bulk_modulus_GPa": 145}, "ground_state": {"method": "r²SCAN", "program": "dft", "energy_above_hull_meV_per_atom": 88, "magnetic_order": "antiferromagnetic"}, "notes_on_the_results": {"notes": ["With 2% less and more volume (steps of 0.02 in ln V), and the shape and atoms relaxed, in the same magnetic order, the pressure changes by +3.04 and −2.77 GPa, which is a bulk modulus of 145 GPa. Each 1% of volume changes a by 0.31% and c by 0.38%.", "The integral of the spin density's size, which is 0.09 μB per atom, changes by −2.04% when squeezed and by +1.70% when stretched, so d ln m/d ln V is 0.93."]}, "run_times": {"this_property": ["r²SCAN relaxation in a fixed cell, 7 runs (14 atoms, 432 k-points, spin-polarised): from 12 s (3 steps) to 23 s (4 steps) on 16 vCPUs (AMD EPYC), summing to 1.9 min."]}}